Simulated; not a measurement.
{"formula": "NiPd14Ga", "space_group": "Amm2", "property": "electric field gradients and quadrupole couplings", "method": {"name": "r²SCAN", "program": "our DFT code", "known_error": "In our tests on 74 crystals, none a known magnet or with a U, 83 quadrupole couplings lay typically 10% from the measured ones, but small ones can be far off, and in four salts with nearly degenerate d orbitals Fe's Mössbauer splittings were mostly 1.6 to 3 times too large."}, "notes": ["The gradients are for atoms at rest. Vzz is the tensor's principal value of largest size. A coupling is the size of eQVzz/h, for the isotope's tabulated quadrupole moment Q (Stone, IAEA, INDC(NDS)-0833, 2021). A site's number counts its element's sites in the structure's order.", "The gradient at Ni is less sure than the known error says. In our repeats of gradients over 0.3 × 10²¹ V/m² that passed our other checks, our DFT code's and VASP's sizes differed by over a quarter at 17 of 48 sites of Ni and 12 of 44 of Ir, against 4% of all others.", "The gradients are those of the magnetic state, whose order, uneven filling of the orbitals or slight distortion can give a site a gradient or an asymmetry that the structure's symmetry forbids. Where it makes a site's atoms differ, the largest is given. An NQR line leaves out the hyperfine field of that order, which would split it.", "The remaining notes are on the crystal's structure and ground state.", "r²SCAN can give a metal moments that are too large, or that the real one lacks, and can choose the wrong order."], "caution": "Some of these results are doubtful; see the notes after them.", "structure": {"cell": {"a": 8.976, "b": 5.555, "c": 9.435}, "sites": [["Ni", "2a", 0, 0, 0], ["Pd", "2b", 0.5, 0, 0.1403], ["Pd", "2b", 0.5, 0, 0.6407], ["Pd", "4c", 0.2505, 0, 0.3124], ["Pd", "4c", 0.2503, 0, 0.8134], ["Pd", "4d", 0, 0.2505, 0.2494], ["Pd", "4e", 0.5, 0.2498, 0.3925], ["Pd", "8f", 0.2356, 0.2493, 0.5602], ["Ga", "2a", 0, 0, 0.4902]], "relaxed_in": "r²SCAN", "starting_structure": "a calculated one from the Alexandria database"}, "values": {"sites": {"Ni": {"Vzz_1e21_V_per_m2": -3.02, "asymmetry": 0.2, "isotope": "61Ni", "quadrupole_coupling_size_MHz": 11.8, "highest_NQR_line_MHz": 5.95}, "Pd1": {"Vzz_1e21_V_per_m2": -1.31, "asymmetry": 0.33, "isotope": "105Pd", "quadrupole_coupling_size_MHz": 20.9, "highest_NQR_line_MHz": 6.14}, "Pd2": {"Vzz_1e21_V_per_m2": -2.62, "asymmetry": 0.25, "isotope": "105Pd", "quadrupole_coupling_size_MHz": 41.8, "highest_NQR_line_MHz": 12.4}, "Pd3": {"Vzz_1e21_V_per_m2": 0.6, "asymmetry": 0.65, "isotope": "105Pd", "quadrupole_coupling_size_MHz": 9.54, "highest_NQR_line_MHz": 2.68}, "Pd4": {"Vzz_1e21_V_per_m2": 1.28, "asymmetry": 0.4, "isotope": "105Pd", "quadrupole_coupling_size_MHz": 20.5, "highest_NQR_line_MHz": 5.96}, "Pd5": {"Vzz_1e21_V_per_m2": 1.37, "asymmetry": 0.71, "isotope": "105Pd", "quadrupole_coupling_size_MHz": 21.9, "highest_NQR_line_MHz": 6.07}, "Pd6": {"Vzz_1e21_V_per_m2": -1.19, "asymmetry": 0.2, "isotope": "105Pd", "quadrupole_coupling_size_MHz": 19.0, "highest_NQR_line_MHz": 5.65}, "Pd7": {"Vzz_1e21_V_per_m2": 2.72, "asymmetry": 0.35, "isotope": "105Pd", "quadrupole_coupling_size_MHz": 43.4, "highest_NQR_line_MHz": 12.7}, "Ga": {"Vzz_1e21_V_per_m2": -2.93, "asymmetry": 0.07, "Vzz_axis": "along a", "isotope": "69Ga", "quadrupole_coupling_size_MHz": 12.1, "highest_NQR_line_MHz": 6.06}}}, "ground_state": {"method": "r²SCAN", "program": "our DFT code", "energy_above_hull_meV_per_atom": 36, "magnetic_order": "ferromagnetic"}, "notes_on_the_results": {"notes": ["By Löwdin's projections, Ga's p orbital along the axis of Vzz holds 0.76 electrons, and the two across it 0.73 each on average. These counts move charge from anions to cations, so they compare only between sites with like neighbours, and to about 0.03 electron. In our tests an imbalance of under 0.2 electron followed the gradient poorly.", "The gradient at Pd1, Pd2, Pd3, Pd4, Pd5, Pd6 and Pd7 is what is left of large parts that cancel. In our repeats of gradients over 0.3 × 10²¹ V/m² that passed our other checks, our DFT code's and VASP's sizes differed by over a quarter at 3 of 36 sites of Pd and 12 of 55 of Pt.", "At Ni, Pd1, Pd2, Pd3, Pd4, Pd5, Pd6 and Pd7, a coarser mesh of k-points may change the gradient by up to a quarter, or by 0.04 × 10²¹ V/m² where it is small."]}, "run_times": {"this_property": ["Our DFT code, r²SCAN single point with electric field gradients, with its SCF unconverged (16 atoms, 864 k-points, spin-polarised): 16 min on 16 vCPUs (Intel Xeon).", "Our DFT code, r²SCAN single point with electric field gradients, 2 runs (16 atoms, spin-polarised): 4.6 min (384 k-points) and 6.8 min (864 k-points) on 16 vCPUs.", "Our DFT code, r²SCAN single point, with its SCF unconverged (16 atoms, 1,008 k-points, spin-polarised): 20 min on 16 vCPUs (Intel Xeon).", "Our DFT code, r²SCAN single point (16 atoms, 1,008 k-points, spin-polarised): 8.2 min on 32 vCPUs (AMD EPYC).", "Together these used 17 vCPU-hours."]}}